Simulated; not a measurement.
{"formula": "YBi2O4I", "space_group": "P4/mmm", "property": "electronic permittivity and Born charges", "method": {"name": "HSE06 perturbation theory, with the ions held, on the structure from r²SCAN", "program": "dft", "known_error": "In our tests of HSE06 on 19 crystals without moments, the electronic permittivity was typically 2% from the measured one, and at worst 35% too low."}, "notes": ["The indices and the reflectance, at normal incidence, hold well below the gap and above the vibrations, and the polarisability is by Clausius and Mossotti's relation. A single permittivity is a mean over directions, and the single index and the reflectance follow from the mean electronic permittivity. The principal indices are listed lowest first, and the birefringence is their spread.", "Tensors have x along a and y in the plane of a and b, and a Born tensor is that of the atom at its site's listed position, with a row for each direction of the field.", "The structure's stability wasn't tested in HSE06.", "The values leave out spin–orbit coupling.", "The remaining notes are on the crystal's structure and ground state.", "The gap in r²SCAN is typically 20 to 30% too narrow, by our tests.", "With spin–orbit coupling a gap in r²SCAN is usually too narrow, so it needn't be nearer the real one than the gap without."], "structure": {"cell": {"a": 3.91, "c": 9.681}, "sites": [["Y", "1a", 0, 0, 0], ["Bi", "2h", 0.5, 0.5, 0.2545], ["O", "4i", 0, 0.5, 0.1418], ["I", "1b", 0, 0, 0.5]], "relaxed_in": "r²SCAN", "starting_structure": "a measured one from the Crystallography Open Database"}, "values": {"electronic_permittivity": 5.67, "refractive_index": 2.38, "principal_refractive_indices": [2.256, 2.44, 2.44], "birefringence": 0.185, "reflectance_below_the_gap": 0.167, "electronic_polarisability_Å3_per_formula_unit": 21.5, "electronic_permittivity_tensor": [[5.96, 0, 0], [0, 5.96, 0], [0, 0, 5.09]], "born_charges_e": [{"site": "Y", "mean": 4.29, "tensor": [[3.64, 0, 0], [0, 3.64, 0], [0, 0, 5.58]]}, {"site": "Bi", "mean": 4.49, "tensor": [[5.24, 0, 0], [0, 5.24, 0], [0, 0, 3.01]]}, {"site": "O", "mean": -2.87, "tensor": [[-4.02, 0, 0], [0, -2.16, 0], [0, 0, -2.44]]}, {"site": "I", "mean": -1.78, "tensor": [[-1.75, 0, 0], [0, -1.75, 0], [0, 0, -1.83]]}]}, "ground_state": {"method": "r²SCAN", "program": "dft", "energy_above_hull_meV_per_atom": 0, "magnetic_order": "none"}, "run_times": {"this_property": ["HSE06 single point (8 atoms, 32 k-points): 5 s on 16 vCPUs (AMD EPYC).", "HSE06 DFPT permittivity and Born charges with their ground state (8 atoms, 32 k-points, 400-point k-mesh for the field's response in a reduced basis, 576-point k-mesh for the sum of the electric susceptibility, 18-point k-mesh for the exact exchange in that response): 7.0 min on 32 vCPUs (AMD EPYC).", "Together these used 3.8 vCPU-hours."]}}